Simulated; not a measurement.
{"material": "amorphous In₄₄Zn₃₇Si₁₉ oxide", "family": "amorphous oxide semiconductors", "design": {"base": "In", "second": "Zn", "second_percent": 37, "third": "Si", "third_percent": 19, "fourth": null, "fourth_percent": 0}, "nominal_atomic_percent": {"In": 18.26, "O": 58.51, "Si": 7.88, "Zn": 15.35}, "method": "One cell of this glass, which learned potentials quenched from the melt and DFT then relaxed. One cell's values scatter about the glass's. Springs kept the hot anions from pairing. So fast a quench leaves more disorder than a real glass has, and the composition may really crystallise or unmix. VASP then calculated the cells in r²SCAN+rVV10 at one k-point, without spin. A cell counts as relaxed if no force is over 0.15 eV/Å. A learned potential proposes how the ions follow a strain or a field, and directions in which it slides are pinned. That can leave one cell's modulus a fifth too high. The moduli are Voigt's averages, an upper bound. Neighbours are counted within 1.32 times the cation's usual distance to its three nearest anions, and their means are over the cations. The mean bond length averages each kind of bond's median. The formation energy is from the elements' crystals and molecules, whose runs had their own cutoff and k-meshes, with no correction. The electrons' responses are plain r²SCAN's. ε∞ is from our DFT code, by perturbation theory on a 3×3×3 mesh, with the cells as VASP had relaxed them. The ions' part of κ is VASP's, with Born charges from a finite field at one k-point. The spectrum is VASP's, of independent electrons on a 3×3×3 mesh, with the empty bands raised by HSE06's shift. Tauc's line is fitted where α is 30,000 to 200,000 per cm, and no gap is given where it ends well below the cells' lowest transitions. The index is at 633 nm, from our DFT code's ε∞, with that spectrum's dispersion.", "check_against_measurements": {"summary": "Against measurements on dense films and bulk glasses of oxides and oxynitrides, this method's mean error, and its root-mean-square error in a change, were: density 1% low and 5% (45 cases); Young's modulus 18% low and 21% (29 cases); index 1% high and 3% (34 cases); dielectric constant κ 3% low and 37% (76 cases); Tauc gap 13% low and 23% (31 cases, and 1 with no value). Over amorphous materials of all sorts, they were 1% high and 2% for 50 bond lengths, and 1% high and 13% for 53 coordination numbers. No formation energy or thermal conductivity was compared. Those cases had ε∞ from VASP's finite field at one k-point, so the index and κ with our DFT code's ε∞ haven't been compared with measurements.", "properties": {"density": {"bar": "met", "least_change_taken_as_resolved": "12%"}, "Young's modulus": {"bar": "missed, with an error in a change of 21% (23% among films), against a bar of 11% and 64% for predicting no change", "least_change_taken_as_resolved": "26%"}, "refractive index": {"bar": "missed, with an error in a change of 4.1% among films, against a bar of 3.5% and 19% for predicting no change", "least_change_taken_as_resolved": "7%"}, "dielectric constant κ": {"bar": "missed, with an error in a change of 37% (45% among films), against a bar of 15% and 90% for predicting no change", "least_change_taken_as_resolved": "57%"}, "mean bond length": {"bar": "missed, with an error in a change of 2.7% among films, against a bar of 2% and 22% for predicting no change", "least_change_taken_as_resolved": "4%"}, "mean coordination number": {"bar": "missed, with an error in a change of 13% (15% among films), against a bar of 10% and 69% for predicting no change", "least_change_taken_as_resolved": "17%"}}}, "atoms_in_the_cell": {"In": 18, "O": 58, "Si": 8, "Zn": 15}, "density_g_per_cm3": 5.611, "youngs_modulus_gpa": 86.205, "mean_coordination": 4.756, "mean_bond_length_angstrom": 2.013, "formation_energy_ev_per_atom": -1.99, "static_dielectric_constant": 12.571, "refractive_index": 2.002, "bulk_modulus_gpa": 78.901, "shear_modulus_gpa": 32.705, "electronic_dielectric_constant": 3.839, "hse06_gap_between_levels_at_gamma_ev": 2.437, "failures": [], "structure_from_the_learned_potential": {"cubic_cell_side_angstrom": 10.769, "positions_angstrom": {"In": [[2.326, 3.083, 6.347], [0.114, 6.214, 7.745], [10.517, 0.281, 5.843], [3.232, 5.494, 8.199], [6.888, 0.983, 1.644], [2.634, 4.152, 3.402], [9.492, 1.511, 10.556], [4.497, 8.843, 4.78], [9.858, 3.423, 5.179], [7.679, 9.809, 9.903], [4.674, 1.701, 8.475], [10.733, 9.726, 9.123], [5.517, 3.605, 5.96], [9.283, 6.826, 4.282], [9.337, 4.341, 1.514], [7.394, 0.133, 5.007], [7.199, 8.276, 1.953], [5.316, 8.905, 7.789]], "O": [[3.708, 2.913, 4.701], [9.523, 8.006, 2.584], [5.282, 5.74, 5.324], [10.516, 2.537, 1.347], [8.862, 10.511, 8.08], [1.797, 8.918, 2.178], [4.917, 1.742, 1.735], [2.674, 10.217, 10.701], [7.429, 1.165, 10.425], [4.199, 10.389, 3.497], [9.153, 9.549, 5.287], [3.086, 1.184, 7.161], [9.057, 2.816, 8.937], [9.618, 10.221, 0.107], [0.232, 6.844, 5.484], [7.223, 6.89, 3.531], [3.268, 5.605, 10.285], [5.739, 6.634, 0.315], [10.68, 5.549, 0.481], [7.508, 4.229, 5.639], [0.909, 8.261, 10.501], [9.592, 4.759, 6.886], [1.787, 1.147, 2.059], [9.942, 7.879, 8.341], [7.6, 10.272, 2.991], [4.025, 3.739, 7.471], [1.307, 4.483, 8.207], [5.288, 10.554, 9.035], [7.91, 2.753, 2.129], [4.421, 7.26, 8.829], [10.358, 0.719, 3.469], [8.2, 6.817, 6.12], [3.105, 3.625, 1.391], [2.673, 7.708, 4.7], [1.05, 10.145, 7.392], [0.419, 2.34, 6.467], [0.796, 3.008, 3.742], [6.244, 1.939, 4.593], [7.132, 8.296, 8.521], [8.261, 7.862, 0.196], [0.556, 1.295, 9.502], [5.468, 3.598, 10.633], [7.904, 4.886, 0.09], [1.812, 0.023, 5.133], [1.929, 5.801, 2.486], [3.566, 1.966, 10.207], [5.779, 4.769, 2.961], [6.19, 9.399, 5.871], [3.585, 9.405, 6.676], [2.186, 5.05, 5.329], [8.803, 1.589, 5.757], [7.246, 5.307, 8.156], [6.203, 9.743, 0.808], [2.118, 6.895, 7.168], [6.417, 2.461, 7.708], [9.268, 4.76, 3.632], [4.845, 7.384, 3.217], [3.514, 7.955, 0.569]], "Si": [[8.038, 5.334, 6.751], [4.305, 6.865, 10.416], [0.448, 1.834, 2.659], [5.77, 6.16, 3.847], [4.291, 2.809, 0.641], [1.84, 6.643, 5.559], [2.118, 8.858, 0.597], [2.439, 10.538, 6.634]], "Zn": [[7.243, 3.514, 3.704], [7.271, 3.641, 9.382], [9.593, 9.803, 3.11], [4.555, 1.46, 3.71], [7.443, 6.613, 9.701], [1.873, 1.234, 0.08], [6.268, 4.873, 1.1], [8.559, 8.59, 7.063], [0.15, 2.929, 8.407], [8.168, 1.541, 7.693], [2.283, 10.445, 3.267], [10.1, 7.417, 0.696], [4.561, 10.235, 0.054], [1.761, 5.17, 0.667], [2.897, 7.35, 2.777]]}}, "structure_relaxed_by_dft": {"cubic_cell_side_angstrom": 10.752, "positions_angstrom": {"In": [[2.327, 3.072, 6.338], [0.11, 6.204, 7.774], [10.503, 0.281, 5.832], [3.232, 5.483, 8.191], [6.873, 0.972, 1.644], [2.647, 4.153, 3.399], [9.467, 1.519, 10.555], [4.502, 8.818, 4.777], [9.855, 3.425, 5.184], [7.659, 9.795, 9.888], [4.674, 1.711, 8.46], [10.713, 9.72, 9.116], [5.516, 3.587, 5.945], [9.266, 6.821, 4.272], [9.333, 4.344, 1.504], [7.399, 0.13, 4.982], [7.142, 8.245, 1.935], [5.308, 8.896, 7.782]], "O": [[3.716, 2.907, 4.701], [9.515, 7.975, 2.569], [5.267, 5.731, 5.325], [10.52, 2.549, 1.344], [8.858, 10.498, 8.071], [1.76, 8.908, 2.175], [4.908, 1.73, 1.728], [2.652, 10.194, 10.669], [7.406, 1.159, 10.401], [4.203, 10.356, 3.489], [9.142, 9.528, 5.272], [3.095, 1.176, 7.145], [9.036, 2.823, 8.937], [9.604, 10.211, 0.134], [0.222, 6.821, 5.48], [7.212, 6.849, 3.505], [3.286, 5.58, 10.277], [5.735, 6.642, 0.349], [10.663, 5.534, 0.439], [7.498, 4.225, 5.622], [0.896, 8.239, 10.473], [9.577, 4.76, 6.882], [1.802, 1.151, 2.065], [9.914, 7.875, 8.334], [7.593, 10.241, 2.972], [4.026, 3.73, 7.462], [1.313, 4.477, 8.218], [5.287, 10.549, 9.017], [7.903, 2.751, 2.087], [4.417, 7.258, 8.831], [10.339, 0.721, 3.458], [8.174, 6.813, 6.101], [3.101, 3.618, 1.39], [2.668, 7.699, 4.7], [1.047, 10.129, 7.385], [0.423, 2.337, 6.468], [0.805, 3.011, 3.748], [6.251, 1.927, 4.564], [7.12, 8.284, 8.501], [8.239, 7.862, 0.195], [0.541, 1.29, 9.487], [5.466, 3.582, 10.606], [7.89, 4.899, 0.091], [1.81, 0.026, 5.126], [1.912, 5.786, 2.477], [3.559, 1.948, 10.191], [5.742, 4.74, 2.962], [6.188, 9.399, 5.865], [3.582, 9.374, 6.668], [2.19, 5.044, 5.326], [8.794, 1.594, 5.744], [7.214, 5.3, 8.137], [6.166, 9.725, 0.804], [2.105, 6.885, 7.176], [6.413, 2.455, 7.676], [9.253, 4.745, 3.62], [4.839, 7.371, 3.204], [3.488, 7.929, 0.592]], "Si": [[8.021, 5.331, 6.737], [4.301, 6.857, 10.417], [0.46, 1.84, 2.66], [5.754, 6.138, 3.842], [4.283, 2.799, 0.638], [1.83, 6.636, 5.565], [2.1, 8.839, 0.596], [2.439, 10.514, 6.626]], "Zn": [[7.259, 3.507, 3.686], [7.25, 3.637, 9.369], [9.592, 9.785, 3.049], [4.544, 1.449, 3.708], [7.45, 6.609, 9.672], [1.855, 1.237, 0.086], [6.254, 4.863, 1.102], [8.536, 8.584, 7.041], [0.149, 2.933, 8.406], [8.167, 1.549, 7.677], [2.283, 10.422, 3.263], [10.079, 7.406, 0.689], [4.539, 10.261, 0.047], [1.76, 5.147, 0.656], [2.878, 7.339, 2.772]]}}, "run_times": ["r²SCAN response to a field in our DFT code, 4 runs (99 to 101 atoms): 25 to 31 s each on one H100."]}